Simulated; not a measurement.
{"formula": "Nb2Mn3Si", "space_group": "P6_3/mmc", "property": "magnetocrystalline anisotropy and orbital moments", "method": {"name": "r²SCAN with spin–orbit coupling, in the projected form, by second variation, summed by tetrahedra, without the spins' canting", "program": "dft", "known_error": "On 20 ferromagnetic metals in our tests, given their measured structures and orders, it had the measured easy direction for 16 and the anisotropy constant within a factor of two for 10, but another order can reverse its sign. r²SCAN has no unique form for spins that can tilt. On 60 random magnets with small cells, in the DFT code but with smearing, older PAW data and coarser k-meshes, the spin–orbit part in its multicollinear form, which we trust less, differed from the projected form's by a median of 21%, and had the other sign for 6."}, "notes": ["The anisotropy is for 0 K, and includes the dipolar energy. We haven't tested the orbital moments against measurements.", "The remaining notes are on the crystal's structure and ground state.", "r²SCAN can give a metal moments that are too large, or that the real one lacks, and can choose the wrong order."], "caution": "The crystal's structure or ground state is in some doubt; see the notes after the results.", "structure": {"cell": {"a": 4.908, "c": 7.86}, "sites": [["Nb", "4f", "1/3", "2/3", 0.0638], ["Mn", "6h", 0.8298, 0.6596, 0.25], ["Si", "2a", 0, 0, 0]], "relaxed_in": "r²SCAN", "starting_structure": "a calculated one, made by putting other elements into a structure from the Materials Project or the Crystallography Open Database and relaxing it with the learned potential PET-OMat"}, "values": {"anisotropy_constant_MJ_per_m3": -0.13, "anisotropy_energy_meV_per_magnetic_atom": -0.022, "easy_plane_at_right_angles_to": "c", "direction_is_clear_of_the_k_point_error": true, "orbital_moments_μB": {"spins along c": {"Nb": -0.003, "Mn": 0.009}, "spins along a": {"Nb": -0.005, "Mn": 0.008}}}, "ground_state": {"method": "r²SCAN", "program": "dft", "energy_above_hull_meV_per_atom": 21, "magnetic_order": "antiferromagnetic", "kind_of_order_is_decided_in_this_method": false}, "notes_on_the_results": {"notes": ["In the calculated order, spins are parallel out to 2.51 Å, and opposed in all of the Mn–Mn pairs at 4.19 Å and in none at 4.25 Å. The real crystal's pattern can be another.", "Spin–orbit coupling is added to the collinear state by second variation. In r²SCAN the spin moments within atomic spheres are Nb ±0.21, Mn ±2.11 μB.", "The spins lie in the plane at right angles to c. Along c they cost 0.0224 meV per magnetic atom more, so K = −0.131 MJ/m³, to within about 0.025 from the k-points and how they are summed.", "In meV per magnetic atom, the energy along a less that along c is made of +0.067 from spin–orbit coupling in second variation with smearing, −0.009 from removing the smearing and −0.080 from the dipolar fields between the atoms (without a sample's shape). Half the change in each element's spin–orbit energy is Nb +0.035, Mn +0.029, Si +0.003. That splits what two elements cause together equally between them, and would add up to the first part if second order were exact.", "Orbital moments are means over a site's atoms, projected on orthogonalised (Löwdin) atomic orbitals, in second variation, and positive where parallel to the atom's spin.", "The dipolar part is summed over the spin density of the run without spin–orbit coupling. It leaves out each atom's field on itself, taking an atom to be all the points that lie nearest to it.", "In its projected form, r²SCAN sees the spin density only along the direction that is being tested, so a tilt of the spins away from that direction has no exchange field. Symmetry lets the spins cant when they lie along some of these directions. The projected form leaves out the energy of that canting, which can exceed the whole anisotropy, and reverse its sign.", "The finest k-mesh has 8,640 points. The directions' energies are summed on it by tetrahedra, which have no smearing but converge more slowly with the k-mesh. The density, the spin and orbital moments and the elements' shares have a Gaussian smearing of 0.1 eV. The PAW data and the cutoff, of 528 eV, are the defaults of the DFT code.", "The remaining notes are on the crystal's structure and ground state.", "The magnetic order is undecided, since the lowest states are too close to rank with confidence."]}, "run_times": {"this_property": ["r²SCAN single point (12 atoms, 320 k-points, spin-polarised): 37 s on 4 vCPUs (Intel Xeon).", "NumPy and SciPy, dipolar sum over the spin density: 9 s on 4 vCPUs (Intel Xeon).", "r²SCAN single point with force-theorem magnetic anisotropy, continued from the converged state, 2 runs (12 atoms, 320 k-points, spin-polarised): 5.7 min (2,560-point k-mesh for the non-self-consistent bands) and 12 min (8,640-point k-mesh for the non-self-consistent bands) on 4 vCPUs (Intel Xeon).", "Together these used 75 vCPU-minutes."]}}